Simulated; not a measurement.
{"formula": "Al5Si", "space_group": "Cm", "property": "plasma frequency and Fermi velocity", "method": {"name": "r²SCAN", "program": "The DFT code and BoltzTraP2 26.3.1", "known_error": "In our tests on 28 metals, its plasma frequencies missed the measured ones by 13% in the median and were mostly too high, most of all in the magnets Fe and FeSn, at 1.7 and 2.6 times the measured."}, "notes": ["BoltzTraP2 interpolated the bands from 4606 irreducible k-points. The sums over the Fermi surface are at 300 K, without spin–orbit coupling. The plasma frequency is Drude's, unscreened. All electrons are taken to have one mean free path λ, which isn't calculated. Correlations that make electrons heavier are left out."], "structure": {"cell": {"a": 10.447, "b": 2.82, "c": 6.617, "beta": 106.02}, "sites": [["Al", "2a", 0, 0, 0], ["Al", "2a", 0.0498, 0, 0.6126], ["Al", "2a", 0.327, 0, 0.6736], ["Al", "2a", 0.3828, 0, 0.2686], ["Al", "2a", 0.664, 0, 0.3332], ["Si", "2a", 0.7171, 0, 0.9432]], "relaxed_in": "r²SCAN", "starting_structure": "a calculated one from the Alexandria database"}, "values": {"plasma_frequency_eV": 10.71, "rms_fermi_velocity_1e5_m_per_s": 13.4, "resistivity_times_mean_free_path_1e-16_ohm_m2": 5.99, "lowest_plasma_frequency_eV": 10.24, "highest_plasma_frequency_eV": 11.17, "resistivity_times_mean_free_path_along_best_axis_1e-16_ohm_m2": 5.6, "resistivity_times_mean_free_path_along_worst_axis_1e-16_ohm_m2": 6.39}, "ground_state": {"method": "r²SCAN", "program": "dft", "energy_above_hull_meV_per_atom": 132, "magnetic_order": "none"}, "notes_on_the_results": {"notes": ["The plasma frequency is 11.17 eV at 9° from [10−1], 10.69 along b and 10.24 at 17° from [101], with a root mean square of 10.71. On their own k-mesh, these sums have 0.38 states per eV and atom at the Fermi level.", "The resistivity times λ is 5.60 × 10⁻¹⁶ Ω m² at 5° from [10−1], 6.02 along b and 6.39 at 21° from [101], with a harmonic mean of 5.99."]}, "run_times": {"this_property": ["r²SCAN single point with band energies, 8 runs (6 atoms, 480 k-points): from 7 s (bands at 257 k-points) to 16 s (bands at 2,303 k-points) on 16 vCPUs (AMD EPYC), summing to 83 s.", "BoltzTraP2, band interpolation and Boltzmann transport, 3 runs (6 atoms): from 15 s (7 bands, 257 irreducible k-points) to 32 s (8 bands, 1,828 irreducible k-points) on 4 vCPUs (AMD EPYC), summing to 66 s.", "BoltzTraP2, band interpolation and Boltzmann transport (6 atoms, 8 bands, 4,606 irreducible k-points): 51 s on 32 vCPUs (AMD EPYC).", "Together these used 54 vCPU-minutes."]}}